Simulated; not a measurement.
{"formula": "CaCl2·4H2O", "space_group": "P-1", "property": "spin–orbit splittings at the band edges", "method": {"name": "r²SCAN with spin–orbit coupling", "program": "dft", "known_error": "In our tests on 11 semiconductors with no atom heavier than tellurium, r²SCAN's split-off energies were typically 5% under the measured ones (in Carrier and Wei, arXiv:cond-mat/0403409), while its gaps are usually too narrow, and its spin splittings have had only one test against measurement (Sakano et al., arXiv:1205.3005)."}, "notes": ["The bands, and so the gap, were made self-consistent with spin–orbit coupling, with no atom moved.", "The crystal has an inversion, which with time reversal keeps every level twofold, so no band's spins are split.", "The remaining notes are on the crystal's structure and ground state.", "The gap in r²SCAN+rVV10 is typically 20 to 30% too narrow, by our tests."], "structure": {"cell": {"a": 6.229, "b": 6.529, "c": 8.24, "alpha": 93.65, "beta": 96.1, "gamma": 110.53}, "sites": [["Ca", "2i", 0.0049, 0.3813, 0.2453], ["O", "2i", 0.1824, 0.6858, 0.4724], ["O", "2i", 0.2576, 0.2626, 0.0821], ["O", "2i", 0.239, 0.9876, 0.7739], ["O", "2i", 0.3013, 0.482, 0.7811], ["H", "2i", 0.185, 0.8251, 0.4346], ["H", "2i", 0.241, 0.2876, 0.9667], ["H", "2i", 0.2373, 0.1073, 0.083], ["H", "2i", 0.2374, 0.0558, 0.672], ["H", "2i", 0.3219, 0.4093, 0.6797], ["H", "2i", 0.3472, 0.7116, 0.5028], ["H", "2i", 0.4007, 0.0498, 0.8247], ["H", "2i", 0.4574, 0.5807, 0.8312], ["Cl", "2i", 0.2382, 0.7572, 0.093], ["Cl", "2i", 0.284, 0.2084, 0.4502]], "relaxed_in": "r²SCAN+rVV10", "starting_structure": "a calculated one from the Materials Project"}, "values": {"r²SCAN_gap_without_the_coupling_eV": 5.95, "r²SCAN_gap_with_the_coupling_eV": 5.94, "valence_top_at": "Γ", "conduction_bottom_at": "Γ", "valence_spin_splitting_meV": 0, "valence_spin_splitting_coefficient_α_eV_Å": 0, "conduction_spin_splitting_meV": 0, "conduction_spin_splitting_coefficient_α_eV_Å": 0}, "ground_state": {"method": "r²SCAN+rVV10", "program": "dft", "energy_above_hull_meV_per_atom": 0, "magnetic_order": "none"}, "notes_on_the_results": {"notes": ["Without the coupling, neither edge is a threefold level that lies clear of the other bands, so no split-off energy is given."]}, "run_times": {"this_property": ["r²SCAN single point, 2 runs (30 atoms): 13 s (40 k-points) and 17 s (120 k-points) on 16 vCPUs (Intel Xeon).", "r²SCAN single point with band energies, 2 runs (30 atoms, 40 k-points): 8 s (bands at 15 k-points) and 29 s (bands at 144 k-points) on 16 vCPUs (Intel Xeon).", "r²SCAN+SOC single point with band energies (30 atoms, 40 k-points, with a search for the band edges over many further k-points): 30 s on 16 vCPUs (Intel Xeon).", "Together these used 26 vCPU-minutes."]}}